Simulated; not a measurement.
{"formula": "K2ScPuS4", "space_group": "P2/m", "property": "band gap", "method": {"name": "HSE06, without phonons or spin–orbit coupling", "program": "dft", "known_error": "We have no test on such magnets, and in our tests on four magnetic dioxides of actinides HSE06 missed the measured gap by 0.3 eV on average."}, "notes": ["Whether the gap is direct is judged in the zone of the magnetic cell, which is twice as large as the crystal's primitive cell and folds its bands.", "Spin–orbit coupling, which is left out, splits a partly filled f shell, and may change this gap markedly.", "The remaining notes are on the crystal's structure and ground state.", "A partly filled 5f shell has several states in r²SCAN, and a calculation can end in one that is up to 0.1 eV per atom above the lowest, with another gap and another ranking of the magnetic orders.", "r²SCAN puts the filled 5f levels of plutonium too high and the empty ones too low, so the real gap may be much wider than r²SCAN's.", "r²SCAN+rVV10 can choose the wrong magnetic order, or give one to a crystal that really has none."], "caution": "The crystal's structure or ground state is in some doubt; see the notes after the results.", "structure": {"cell": {"a": 6.922, "b": 3.962, "c": 7.574, "beta": 107.42}, "sites": [["K", "1a", 0, 0, 0], ["K", "1e", 0.5, 0.5, 0], ["Sc", "1f", 0, 0.5, 0.5], ["Pu", "1g", 0.5, 0, 0.5], ["S", "2m", 0.2175, 0, 0.6964], ["S", "2n", 0.2478, 0.5, 0.2972]], "relaxed_in": "r²SCAN+rVV10", "starting_structure": "a calculated one from the Alexandria database"}, "values": {"band_gap_eV": 2.25, "gap_type": "indirect, but nearly direct", "least_direct_gap_eV": 2.26, "band_gap_with_spin_orbit_eV": null}, "ground_state": {"method": "r²SCAN+rVV10", "program": "dft", "energy_above_hull_meV_per_atom": 20, "band_gap_eV": 0.86, "band_gap_with_spin_orbit_eV": 0.74, "magnetic_order": "antiferromagnetic"}, "notes_on_the_results": {"notes": ["HSE06 with spin–orbit coupling isn't set up here for magnets. The change that the coupling makes in r²SCAN+rVV10 would leave a gap of 2.12 eV, but what it does to this partly filled shell there needn't hold in HSE06.", "The remaining notes are on the crystal's structure and ground state.", "The ground state's moments on plutonium are the spins alone, without the orbital moments that spin–orbit coupling brings. The real moments on plutonium, and their order, may be quite different, or they may vanish."]}, "run_times": {"this_property": ["HSE06 single point with band energies, 2 runs (16 atoms, 24 k-points, bands at 8 k-points, spin-polarised): 10 to 11 min each on 16 vCPUs (Intel Xeon).", "PBEsol+U single point, 2 runs (16 atoms, 9 k-points, spin-polarised): 14 to 26 s each on 4 vCPUs (Intel Xeon).", "PBEsol+U search for the lowest filling of the orbitals (16 atoms, 9 k-points, spin-polarised, light settings): 66 s on 4 vCPUs (Intel Xeon).", "Together these used 5.8 vCPU-hours."]}}